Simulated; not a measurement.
{"formula": "TiNb14Al", "space_group": "P4/mmm", "property": "relaxed structure and formation energy", "method": {"name": "r²SCAN", "program": "dft", "known_error": "On alloys and other crystals with few anions or none in our tests, it missed measured formation enthalpies by 0.05 eV per atom and volumes by 1.5% on average. Its competing phases and elements may have used any of our builds. Put on one zero, their energies agreed within 0.13 meV per atom in nine of ten, but about one magnetic run in fifty ended in another state."}, "notes": ["A learned potential took the relaxation's first steps, and DFT finished it. No distortion of lower symmetry was looked for, except any that an order of spins or orbitals brings, so the crystal may be unstable against one.", "The hull is built from a list of measured and predicted phases of these elements, in the same method. Most of those were relaxed by a learned potential and then loosely by DFT, which in a few left the potential's cell as it was.", "In our tests the cohesive energies of 22 transition metals missed by 0.4 eV per atom on average, and a compound carries its elements' errors in proportion.", "The states at the Fermi level are averaged over about 0.1 eV.", "A label such as Nb1 counts that element's sites, in the structure's order.", "The formation energy is relative to ω-Ti (lower in r²SCAN than its usual form), bcc Nb and fcc Al.", "Our list of phases has no other structure of this formula, so none was compared."], "values": {"formation_energy_eV_per_atom": -0.031, "energy_above_hull_meV_per_atom": 39, "cohesive_energy_eV_per_atom": 6.18, "band_gap_eV": 0.0, "states_at_fermi_level_per_eV_per_atom": 1.29, "unenhanced_sommerfeld_coefficient_mJ_per_K2_per_mol_of_atoms": 3.04, "density_g_per_cm3": 8.0, "volume_Å3_per_atom": 17.85, "magnetic_order": "none", "dimensions_of_bonding": 3, "is_polar": false, "nearest_neighbours_Å": {"Nb–Nb": 2.82, "Ti–Nb": 2.85, "Nb–Al": 2.88}, "neighbours": {"Ti": "14 Nb (8 at 2.85, 2 at 3.28 and 4 at 3.30 Å)", "Nb1": "12 Nb (8 at 2.82 and 4 at 3.30 Å) and 2 Ti at 3.28 Å", "Nb2": "12 Nb (8 at 2.85 and 4 at 3.30 Å) and 2 Al at 3.28 Å", "Nb3": "14 Nb (8 at 2.84, 2 at 3.28 and 4 at 3.30 Å)", "Nb4": "10 Nb (8 at 2.87 and 2 at 3.28 Å), 2 Ti at 3.30 Å and 2 Al at 3.30 Å", "Nb5": "12 Nb (6 at 2.82 to 2.87 and 6 at 3.22 to 3.34 Å), 1 Ti at 2.85 Å and 1 Al at 2.88 Å", "Al": "14 Nb (8 at 2.88, 2 at 3.28 and 4 at 3.30 Å)"}, "lowest_mixture_of_other_formulas": [{"formula": "Nb", "share_of_atoms": 0.812}, {"formula": "TiNbAl", "space_group": "P6_3/mmc", "share_of_atoms": 0.188, "formation_energy_eV_per_atom": -0.377, "structure_is_by_analogy": true}], "energy_above_that_mixture_meV_per_atom": 39}, "structure": {"cell": {"a": 6.6, "c": 6.558}, "sites": [["Ti", "1a", 0, 0, 0], ["Nb", "1b", 0, 0, 0.5], ["Nb", "1d", 0.5, 0.5, 0.5], ["Nb", "2e", 0, 0.5, 0.5], ["Nb", "2f", 0, 0.5, 0], ["Nb", "8r", 0.2483, 0.2483, 0.2543], ["Al", "1c", 0.5, 0.5, 0]], "relaxed_in": "r²SCAN", "before_relaxation": {"source": "a calculated one from the Alexandria database", "space_group": "P4/mmm", "cell": {"a": 6.62, "c": 6.587}, "sites": [["Ti", "1a", 0, 0, 0], ["Nb", "1b", 0, 0, 0.5], ["Nb", "1d", 0.5, 0.5, 0.5], ["Nb", "2e", 0, 0.5, 0.5], ["Nb", "2f", 0, 0.5, 0], ["Nb", "8r", 0.2483, 0.2483, 0.2527], ["Al", "1c", 0.5, 0.5, 0]]}}, "notes_on_the_results": {"notes": ["The relaxed crystal is itself among the listed phases, one from Alexandria.", "No lower state came from starting with parallel or opposed spins."]}, "run_times": {"relaxation_and_ground_state": ["The learned potential PET-MAD, first guess at the structure, which DFT may not use (16 atoms): 16 s on 4 vCPUs (AMD EPYC).", "r²SCAN single point, 13 runs (16 atoms): from 11 s (108 k-points, light settings) to 38 s (108 k-points, spin-polarised, light settings) on 4 vCPUs (AMD EPYC), summing to 5.7 min.", "r²SCAN single point (16 atoms, 686 k-points): 23 s on 16 vCPUs (AMD EPYC).", "r²SCAN relaxation (16 atoms, 128 k-points, 5 steps): 13 s on 16 vCPUs (AMD EPYC).", "r²SCAN single point with band energies (16 atoms, 150 k-points, bands at 98 k-points): 14 s on 16 vCPUs (AMD EPYC).", "Together these used 37 vCPU-minutes."]}}